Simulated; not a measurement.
{"formula": "Mg3Au2Zn3", "space_group": "Cmcm", "property": "plasma frequency and Fermi velocity", "method": {"name": "r²SCAN", "program": "The DFT code and BoltzTraP2 26.3.1", "known_error": "In our tests on 28 metals, its plasma frequencies missed the measured ones by 13% in the median and were mostly too high, most of all in the magnets Fe and FeSn, at 1.7 and 2.6 times the measured."}, "notes": ["BoltzTraP2 interpolated the bands from 947 irreducible k-points. The sums over the Fermi surface are at 300 K, without spin–orbit coupling. The plasma frequency is Drude's, unscreened. All electrons are taken to have one mean free path λ, which isn't calculated. Correlations that make electrons heavier are left out."], "values": {"plasma_frequency_eV": 5.75, "rms_fermi_velocity_1e5_m_per_s": 8.35, "resistivity_times_mean_free_path_1e-16_ohm_m2": 13.9, "lowest_plasma_frequency_eV": 5.39, "highest_plasma_frequency_eV": 6.38, "resistivity_times_mean_free_path_along_best_axis_1e-16_ohm_m2": 12.4, "resistivity_times_mean_free_path_along_worst_axis_1e-16_ohm_m2": 15.6}, "structure": {"cell": {"a": 3.181, "b": 10.209, "c": 17.127}, "sites": [["Mg", "4c", 0, 0.1491, 0.25], ["Mg", "8f", 0, 0.4653, 0.1183], ["Au", "8f", 0, 0.2612, 0.6227], ["Zn", "4c", 0, 0.8809, 0.25], ["Zn", "8f", 0, 0.1314, 0.014]], "relaxed_in": "r²SCAN", "starting_structure": "a calculated one from the Alexandria database"}, "ground_state": {"method": "r²SCAN", "program": "dft", "energy_above_hull_meV_per_atom": 62, "magnetic_order": "none"}, "notes_on_the_results": {"notes": ["The plasma frequency is 6.38 eV along c, 5.42 along b and 5.39 along a, with a root mean square of 5.75. On their own k-mesh, these sums have 0.32 states per eV and atom at the Fermi level.", "The resistivity times λ is 12.4 × 10⁻¹⁶ Ω m² along c, 13.9 along a and 15.6 along b, with a harmonic mean of 13.9."]}, "run_times": {"this_property": ["r²SCAN single point with band energies, 8 runs (16 atoms, 192 k-points): from 15 s (bands at 72 k-points) to 45 s (bands at 320 k-points) on 16 vCPUs (AMD EPYC), summing to 4.0 min.", "BoltzTraP2, band interpolation and Boltzmann transport, 4 runs (16 atoms, 9 bands): from 11 s (72 irreducible k-points) to 23 s (408 irreducible k-points) on 4 vCPUs (AMD EPYC), summing to 64 s.", "Together these used 68 vCPU-minutes."]}}